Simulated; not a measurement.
{"formula": "Sr2MnNpS6", "space_group": "P2_1/c", "property": "magnetic ground state among collinear orders", "method": {"name": "r²SCAN", "program": "dft", "known_error": "On compounds of Ce, Yb and the actinides in our tests, it told rightly whether a magnet has a net moment or is an antiferromagnet in 29 of 41, and gave moments to 30 of 43 that have no magnetic order."}, "notes": ["The moments are spins alone, and a site's is that within a sphere whose radius is about 0.4 of its atom's shortest bond.", "A label such as S1 counts that element's sites, in the structure's order.", "The values with spin–orbit coupling rest on a further run, with no atom moved and the spins started along c. All the others leave it out. A small change in an actinide's spin doesn't show that the coupling matters little.", "The polarisation is averaged over about 0.1 eV.", "A partly filled 5f shell has several states in r²SCAN, and a calculation can end in one that is up to 0.1 eV per atom above the lowest, with another gap and another ranking of the magnetic orders.", "The moments on neptunium are the spins alone, without the orbital moment, which opposes the spin and is usually as large or larger. The real moments on neptunium, and their order, may be quite different, or they may vanish.", "The fillings of the 5f orbitals in these states weren't compared, so some of the difference between them may not be a coupling of the spins.", "r²SCAN can give a metal moments that are too large, or that the real one lacks, and can choose the wrong order."], "caution": "Some of these results are doubtful; see the notes after them.", "structure": {"cell": {"a": 6.747, "b": 7.104, "c": 11.769, "beta": 124.31}, "sites": [["Sr", "4e", 0.2246, 0.0748, 0.7472], ["Mn", "2a", 0, 0, 0], ["Np", "2d", 0.5, 0, 0.5], ["S", "4e", 0.1479, 0.2031, 0.455], ["S", "4e", 0.2545, 0.6956, 0.4555], ["S", "4e", 0.3323, 0.0149, 0.2437]], "relaxed_in": "r²SCAN", "starting_structure": "a calculated one from the Alexandria database"}, "values": {"magnetic_order": "ferromagnetic", "kind_of_order_is_decided_in_this_method": true, "net_moment_μB_per_formula_unit": 6.0, "magnetisation_T": 0.3, "site_moments_μB": {"Mn": 3.89, "Np": 2.27, "S1": -0.1, "S2": -0.1, "S3": -0.1}, "spin_polarisation_at_fermi_level_percent": 100, "whole_band_gap_of_the_insulating_spin_eV": 1.97, "with_spin_orbit": {"sizes_of_spin_moments_μB": {"Mn": 3.91, "Np": 2.06}, "net_spin_moment_μB_per_formula_unit": 5.91}, "without_it_on_the_same_k_points": {"sizes_of_spin_moments_μB": {"Mn": 3.89, "Np": 2.27}, "net_spin_moment_μB_per_formula_unit": 6.0}, "list_of_orders": [{"order": "parallel spins", "energy_meV_per_magnetic_atom": 0}, {"order": "spins opposed in half of the Mn–Np pairs at 4.86 Å, none at 4.90 Å and none of the Mn–Mn pairs at 6.75 Å", "energy_meV_per_magnetic_atom": 39}, {"order": "spins opposed in all of the Mn–Np pairs at 4.86 Å, none at 4.90 Å and none of the Mn–Mn pairs at 6.75 Å", "energy_meV_per_magnetic_atom": 68}]}, "ground_state": {"method": "r²SCAN", "program": "dft", "energy_above_hull_meV_per_atom": 58}, "notes_on_the_results": {"notes": ["By their coarse meshes of k-points, the list's energies can be several meV off.", "The pairs that S bridges at over 140° are Mn–S–Np at 4.86 Å (152°) and 4.90 Å (149 to 150°).", "This is the lowest state found from 17 collinear starts. The list's distances and energies, per Mn or Np atom, are from rougher runs with fewer k-points, on the structure relaxed from parallel spins. With the two compared states relaxed and with the full k-points, the best other state of short period (spins opposed in all of the Mn–Np pairs at 4.86 Å, none at 4.90 Å and none of Mn–Mn at 6.75 Å) lies 45 meV per Mn or Np atom higher. An order that turns over less often, as with two layers up and two down, or unevenly, as with one spin in four, lies closer to parallel spins, at +39 meV per Mn or Np atom in the rougher runs, but isn't counted as the best other state. The list leaves out further states, from +79 up.", "It is a half-metal, with its gap in the minority spin. r²SCAN puts the filled 5f levels of neptunium too high and the empty ones too low, which can close a gap, and then makes its magnetic order and spin polarisation unreliable.", "The ground state's bands, in r²SCAN, touch or overlap only slightly, and that functional can close a real gap."]}}